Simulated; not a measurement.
{"title": "First ligand exchange, on amorphous Ta₂O₅ with 4.7 OH per nm²: TiCl₄ binds at O–H and loses Cl as HCl", "sort": "first ligand exchange", "process": "Steps of this sort occur in a precursor's half-cycle of atomic layer deposition. These molecules and this surface are one of many combinations that were calculated for comparison, and need not be a working process.", "equation": "O–H* + TiCl₄ → O–TiCl₃* + HCl", "notation": "A star marks what is bound to the surface.", "surface": "amorphous Ta₂O₅ with 4.7 OH per nm²", "molecules": ["TiCl₄, titanium tetrachloride", "HCl, hydrogen chloride"], "series": [{"series": "on several surfaces: TiCl₄ binds at X–H and loses Cl as HCl", "what_changes": "the surface", "here": "amorphous Ta₂O₅ with 4.7 OH per nm²"}, {"series": "on amorphous Ta₂O₅ with 4.7 OH per nm²: MCl₄ binds at O–H and loses Cl as HCl", "what_changes": "the central atom M", "here": "Ti"}, {"series": "on amorphous Ta₂O₅ with 4.7 OH per nm²: TiL₄ binds at O–H and loses L as HL", "what_changes": "the ligand L", "here": "Cl"}, {"series": "on amorphous Ta₂O₅ with 4.7 OH per nm²: TiCl₄ loses one Cl after another, the first as it arrives from the gas", "what_changes": "the number of ligands already lost", "here": 0}], "method": {"slab": "The slab was cut from a glass that the learned potential PET-MAD-S 1.6 quenched from the melt, and that r²SCAN+rVV10 relaxed to zero stress. Its lower part is held, and carries three split water molecules. That potential placed the water, and annealed the slab, and r²SCAN+rVV10 then chose among several forms. This is one patch of 1.3 nm² of one glass, whose sites differ from each other and from other patches'. For this record DFT relaxed all but the 49 held atoms of the slab's 102 (Ta₂₄H₁₂O₆₆), in a periodic cell of 11.13 by 11.42 Å at 92° (1.27 nm²) that is 27.5 Å high.", "dft": "Plane-wave PAW DFT in our DFT code, with a cutoff of 540 eV (around which the plane waves fade out), the Γ point alone, Gaussian smearing of 0.01 eV and a dipole correction. Each gas is one molecule in a box, at the same cutoff. Structures were converged on r²SCAN+rVV10's own forces, to 0.03 eV/Å unless a doubt says otherwise, by our optimiser, in which a learned potential only chooses the next point. Each energy is then a single point with a search for lower electronic states, magnetic ones included. The values in HSE06-D3(BJ), rev-vdW-DF2, RPBE and ωB97M-V are such single points on r²SCAN+rVV10's structures, and not those methods' own minima or saddles. RPBE has no dispersion term, so can put a state that dispersion binds, as it does a large adsorbed molecule, far too high.", "search": "Paths were searched with the potential PET-MAD (PET-MAD-S 1.6, learned from r²SCAN without spin), with D3(BJ) added. From 32 choices of reacting atoms it relaxed 197 poses with the bonds half made, tried to climb from 33 of them to saddles, and drove the bonds from 20 other starts, and found 20 paths, repeats included. The choices were of these sorts: at an OH bonded to one Ta, with that group's own hydrogen; at an OH bonded to two Ta, with that group's own hydrogen; at an OH bonded to one Ta, with the proton of a neighbour, an OH bonded to one Ta; at an OH bonded to one Ta, with the proton of a neighbour, an OH bonded to two Ta; at an OH bonded to two Ta, with the proton of a neighbour, an OH bonded to one Ta; at an OH bonded to two Ta, with that group's own hydrogen, from a start that also touches an O atom bonded to two Ta; at an OH bonded to two Ta, with that group's own hydrogen, from a start that also touches an OH bonded to one Ta; at an OH bonded to one Ta, with that group's own hydrogen, from a start that also touches an OH bonded to two Ta; and 1 more. A second learned potential made 180 further searches for saddles and relaxed 200 poses of the adsorbed gas. 7 of the lowest paths were then tried in DFT. The record gives one that runs downhill from the gas if there is one, and otherwise the lowest, preferring those without side reactions. Each saddle has a negative curvature in DFT, and was followed down on both sides. A lower path, or another reaction altogether, may exist. Any barrier between the gas and the path's start wasn't searched for in DFT.", "zero_point_terms": "They are harmonic, from the vibrations of 8 atoms at and around the reacting bonds, with all the others held. Each is for r²SCAN+rVV10's own states, and needn't suit a method whose value is between others.", "warnings": "The optimiser's points go through the program's interface for dynamics, which can warn of a trajectory's energy whenever the search jumps to an unrelated structure. A real change of electronic state at a given structure shows against its single point, and is then listed as a doubt."}, "known_errors": ["This sort of step missed our check against measurements. Against 4 measured apparent activation energies, of silanes with silica's OH and of water with Al–CH₃, with zero-point terms added, r²SCAN+rVV10 was off by 0.27 eV on average (31% of their mean size), and too low in 2. On the same structures the error was 0.26 eV (30%) in HSE06-D3(BJ), 0.28 eV (33%) in rev-vdW-DF2, 0.48 eV (56%) in RPBE. Of 5 differences over 0.3 eV between those cases, r²SCAN+rVV10 had the right sign in 3, and was off by 0.45 eV (55%) on average. One reference was measured in supercritical CO₂, and one is our slope through two measured rates. No barrier of a metal precursor, or on a nitride, was checked. As a rough test of energies, one molecule's ligand exchanges in r²SCAN+rVV10 released this share of a whole cycle's measured heat, which includes the film's condensation: 72% for Al₂O₃.", "In 97 random steps of this kind, searched with one potential, a second search with twice the tries found a path more than 0.1 eV lower, or one with no barrier, in 16, where barriers averaged 0.9 eV. Three slower ones hadn't ended, and neither search can find a mechanism that wasn't among its routes.", "On our structures, mostly of non-metals, VASP's single points repeated 133 of r²SCAN+rVV10's barriers to 0.008 eV on average (1% of their mean size), and 159 reaction energies to 0.012 eV (1%). A finer k-mesh moved such values by under 0.01 eV on average (under 1%), and by 0.17 eV at most.", "Energies are electronic ones, extrapolated to no smearing, with no zero-point, thermal or entropy terms and no spin–orbit coupling. They hold for this slab and coverage, and the slab's size wasn't varied for this case."], "doubts": ["Some of these results are doubtful; see the notes after them."], "reacting_bonds": {"site_and_mechanism": "at an OH bonded to one Ta, with that group's own hydrogen", "bonds_to_form": ["H101–Cl105", "Ti103–O100"], "bonds_to_break": ["O100–H101"], "bonds_free_to_break_or_stay": ["Ti103–Cl105"]}, "outcome": "One saddle was found on the path.", "values": [{"quantity": "barrier", "definition": "The energy of the saddle less that of the path's start.", "eV": {"r²SCAN+rVV10": 0.63, "HSE06-D3(BJ)": 0.64, "rev-vdW-DF2": 0.55, "RPBE": 0.25, "ωB97M-V": 0.67}, "agreement": "The slab's 4 methods with dispersion span 0.12 eV, or 19% of r²SCAN+rVV10's value.", "zero_point_term_to_add_eV": {"r²SCAN+rVV10": -0.08}}, {"quantity": "saddle's energy from the gas"}, {"quantity": "reverse barrier", "definition": "The energy of the saddle less that of the path's end.", "eV": {"r²SCAN+rVV10": 0.5, "HSE06-D3(BJ)": 0.61, "rev-vdW-DF2": 0.55, "RPBE": 0.6, "ωB97M-V": 0.62}, "agreement": "The slab's 4 methods with dispersion span 0.12 eV, or 24% of r²SCAN+rVV10's value.", "zero_point_term_to_add_eV": {"r²SCAN+rVV10": 0.0}}, {"quantity": "largest rise", "definition": "Each method's own largest rise from one state to a later one, between the reactants and the products, among the states that it calculated. In r²SCAN+rVV10 it's from the path's start to the saddle.", "eV": {"r²SCAN+rVV10": 0.63, "HSE06-D3(BJ)": 0.64, "rev-vdW-DF2": 0.55, "RPBE": 0.36, "ωB97M-V": 0.67}, "agreement": "The slab's 4 methods with dispersion span 0.12 eV, or 19% of r²SCAN+rVV10's value.", "zero_point_term_to_add_eV": {"r²SCAN+rVV10": -0.08}}, {"quantity": "adsorption energy", "definition": "The energy of the path's start less that of the reactants apart. It's negative where the gas binds, before it reacts. Only places near the reacting sites were searched.", "eV": {"r²SCAN+rVV10": -1.23, "HSE06-D3(BJ)": -1.39, "rev-vdW-DF2": -0.99, "RPBE": 0.11, "ωB97M-V": -1.19}, "agreement": "The slab's 4 methods with dispersion agree on the sign, and span 0.40 eV, or 33% of r²SCAN+rVV10's value. RPBE, without dispersion, has the opposite sign to r²SCAN+rVV10.", "zero_point_term_to_add_eV": {"r²SCAN+rVV10": 0.01}}, {"quantity": "reaction energy", "definition": "The energy of the products apart less that of the reactants apart. It's negative where the step releases energy. The surface after was relaxed from this path's end, and may not be in its lowest form.", "eV": {"r²SCAN+rVV10": -0.62, "HSE06-D3(BJ)": -0.89, "rev-vdW-DF2": -0.56, "RPBE": -0.19, "ωB97M-V": -0.76}, "agreement": "The slab's 4 methods with dispersion agree on the sign, and span 0.33 eV, or 53% of r²SCAN+rVV10's value. RPBE, without dispersion, has the same sign as r²SCAN+rVV10.", "zero_point_term_to_add_eV": {"r²SCAN+rVV10": -0.12}}, {"quantity": "reaction energy to the lowest product found", "definition": "The same equation's energy, to the lowest product of a separate search over sites and conformers, which a learned potential proposed and DFT relaxed. No path to that product was calculated. This case's series take this value. Its route or site, before it relaxed: at an OH bonded to one Ta, with the proton of a neighbour, an OH bonded to two Ta. In it O84 is bonded to Ti103, Ta83 and Ta77; O100 is bonded to H101, Ti103 and Ta83; Ti103 is bonded to O84, O100, Cl105, Cl106, Cl107 and O64. It's the lower of the two in r²SCAN+rVV10, but in RPBE the product of the plain reaction energy lies lower.", "eV": {"r²SCAN+rVV10": -0.94, "HSE06-D3(BJ)": -1.08, "rev-vdW-DF2": -0.76, "RPBE": 0.25, "ωB97M-V": -0.99}, "agreement": "The slab's 4 methods with dispersion agree on the sign, and span 0.32 eV, or 34% of r²SCAN+rVV10's value. RPBE, without dispersion, has the opposite sign to r²SCAN+rVV10."}, {"quantity": "reaction energy before anything leaves", "definition": "The energy of the path's end less that of the reactants apart.", "eV": {"r²SCAN+rVV10": -1.1, "HSE06-D3(BJ)": -1.36, "rev-vdW-DF2": -1.0, "RPBE": -0.25, "ωB97M-V": -1.14}, "agreement": "The slab's 4 methods with dispersion agree on the sign, and span 0.36 eV, or 33% of r²SCAN+rVV10's value. RPBE, without dispersion, has the same sign as r²SCAN+rVV10.", "zero_point_term_to_add_eV": {"r²SCAN+rVV10": -0.07}}, {"quantity": "desorption energy of what leaves", "definition": "The energy of the products apart less that of the path's end. It includes the surface's relaxation afterwards, and no barrier to it was searched for.", "eV": {"r²SCAN+rVV10": 0.47, "HSE06-D3(BJ)": 0.48, "rev-vdW-DF2": 0.43, "RPBE": 0.06, "ωB97M-V": 0.38}, "agreement": "The slab's 4 methods with dispersion agree on the sign, and span 0.10 eV, or 21% of r²SCAN+rVV10's value. RPBE, without dispersion, has the same sign as r²SCAN+rVV10.", "zero_point_term_to_add_eV": {"r²SCAN+rVV10": -0.05}}], "rate_constants": {"about": "log₁₀ of rates in s⁻¹ over one saddle at one site, by harmonic transition-state theory. Each takes its method's energies, and r²SCAN+rVV10's quantum vibrations of the atoms that the zero-point terms cover, with those under 50 cm⁻¹ raised to that. The spread is that of the methods with dispersion. It isn't the whole error, since tunnelling, other paths, anharmonic motion and the other atoms' entropy are left out. None is given where a barrier is too low for the theory, or from a molecule that the method binds by under 3kT. They haven't been checked against measurements, and aren't rates of growth or etching.", "tables": [{"of": "From the path's start over the saddle. The molecule can desorb instead, so this doesn't rank gases by how readily they react.", "rates": [{"celsius": 100, "log10_per_second": {"r²SCAN+rVV10": 5.5, "HSE06-D3(BJ)": 5.5, "rev-vdW-DF2": 6.7, "RPBE": null, "ωB97M-V": 5.0}, "spread_in_decades": 1.7}, {"celsius": 200, "log10_per_second": {"r²SCAN+rVV10": 7.2, "HSE06-D3(BJ)": 7.1, "rev-vdW-DF2": 8.1, "RPBE": null, "ωB97M-V": 6.8}, "spread_in_decades": 1.3}, {"celsius": 300, "log10_per_second": {"r²SCAN+rVV10": 8.2, "HSE06-D3(BJ)": 8.2, "rev-vdW-DF2": 9.0, "RPBE": null, "ωB97M-V": 7.9}, "spread_in_decades": 1.1}, {"celsius": 400, "log10_per_second": {"r²SCAN+rVV10": 9.0, "HSE06-D3(BJ)": 8.9, "rev-vdW-DF2": 9.6, "RPBE": null, "ωB97M-V": 8.7}, "spread_in_decades": 0.9}]}, {"of": "Backwards from the path's end over the saddle. The molecule can desorb instead, so this doesn't rank gases by how readily they react.", "rates": [{"celsius": 100, "log10_per_second": {"r²SCAN+rVV10": 5.1, "HSE06-D3(BJ)": 3.5, "rev-vdW-DF2": 4.4, "RPBE": null, "ωB97M-V": 3.4}, "spread_in_decades": 1.7}, {"celsius": 200, "log10_per_second": {"r²SCAN+rVV10": 6.5, "HSE06-D3(BJ)": 5.2, "rev-vdW-DF2": 5.9, "RPBE": null, "ωB97M-V": 5.2}, "spread_in_decades": 1.3}, {"celsius": 300, "log10_per_second": {"r²SCAN+rVV10": 7.4, "HSE06-D3(BJ)": 6.4, "rev-vdW-DF2": 6.9, "RPBE": null, "ωB97M-V": 6.3}, "spread_in_decades": 1.1}, {"celsius": 400, "log10_per_second": {"r²SCAN+rVV10": 8.0, "HSE06-D3(BJ)": 7.1, "rev-vdW-DF2": 7.6, "RPBE": null, "ωB97M-V": 7.1}, "spread_in_decades": 0.9}]}]}, "states": {"about": "All of these are r²SCAN+rVV10's, unless a key names another method. An atom's number is its place in the cell, and a bonded neighbour is any atom within about 1.3 times the sum of the covalent radii, which at a saddle can be a mere contact. Energies count from the surface before the step, with any arriving gas far away. An imaginary wavenumber is from DFT's curvature along a direction that the optimiser's model gave, so its size is a lower limit. Stiff vibrations are the harmonic ones above 1300 cm⁻¹, of the atoms around the reacting bonds alone. A slab's gap and edges are those of the whole thin slab at its k-points, surface states and underside included, so they aren't the material's own. Where a molecule has no bound empty level, its LUMO is a state of its box. The dipole is the whole cell's, and is positive where its positive end is on top.", "in_order": [{"state": "the surface before the step", "is": "a minimum", "lengths_Å": {"O100–H101": 0.98}, "stiff_vibrations_per_cm": [3521], "bonded_neighbours_Å": {"O100": "H101 0.98, Ta83 1.90", "H101": "O100 0.98"}, "bader_charges_e": {"O100": -1.2, "H101": 0.63}, "gap_eV": {"r²SCAN+rVV10": 3.77, "HSE06-D3(BJ)": 4.87}, "band_edges_from_the_vacuum_eV": {"r²SCAN+rVV10": {"highest_filled": -6.63, "lowest_empty": -2.87}, "HSE06-D3(BJ)": {"highest_filled": -7.41, "lowest_empty": -2.54}}, "dipole_e_Å": 0.37}, {"state": "the arriving gas", "is": "a molecule of TiCl₄", "lengths_Å": {"Ti103–Cl105": 2.17}, "bonded_neighbours_Å": {"Ti103": "Cl107 2.17, Cl104 2.17, Cl105 2.17, Cl106 2.17", "Cl105": "Ti103 2.17"}, "bader_charges_e": {"Ti103": 2.03, "Cl105": -0.51}, "homo_lumo_gap_eV": {"r²SCAN+rVV10": 4.07, "HSE06-D3(BJ)": 5.11}}, {"state": "the path's start", "is": "a minimum", "energy_eV": -1.23, "lengths_Å": {"H101–Cl105": 2.87, "Ti103–O100": 1.89, "O100–H101": 1.04, "Ti103–Cl105": 2.32}, "stiff_vibrations_per_cm": [1341, 2390], "bonded_neighbours_Å": {"O100": "H101 1.04, Ti103 1.89, Ta83 2.15", "H101": "O100 1.04", "Ti103": "O100 1.89, Cl106 2.20, Cl104 2.31, Cl107 2.31, Cl105 2.32", "Cl105": "Ti103 2.32"}, "bader_charges_e": {"O100": -1.24, "H101": 0.66, "Ti103": 2.13, "Cl105": -0.62, "sum over the atoms from the gas": -0.21}, "gap_eV": {"r²SCAN+rVV10": 2.92, "HSE06-D3(BJ)": 3.99}, "dipole_e_Å": -0.66}, {"state": "the saddle", "is": "a saddle", "energy_eV": -0.6, "lengths_Å": {"H101–Cl105": 1.68, "Ti103–O100": 1.82, "O100–H101": 1.1, "Ti103–Cl105": 3.12}, "angles_deg": {"O100–H101–Cl105": 159, "Ti103–Cl105–H101": 43, "H101–O100–Ti103": 96, "Cl105–Ti103–O100": 61}, "imaginary_wavenumber_per_cm": 101, "stiff_vibrations_per_cm": [1659], "bonded_neighbours_Å": {"O100": "H101 1.10, Ti103 1.82, Ta83 2.16", "H101": "O100 1.10, Cl105 1.68", "Ti103": "O100 1.82, Cl106 2.18, Cl104 2.18, Cl107 2.22", "Cl105": "H101 1.68"}, "bader_charges_e": {"O100": -1.19, "H101": 0.57, "Ti103": 2.11, "Cl105": -0.69}, "gap_eV": {"r²SCAN+rVV10": 2.67, "HSE06-D3(BJ)": 3.72}, "dipole_e_Å": -0.22}, {"state": "the path's end", "is": "a minimum", "energy_eV": -1.1, "lengths_Å": {"H101–Cl105": 1.33, "Ti103–O100": 1.71, "O100–H101": 3.03, "Ti103–Cl105": 4.58}, "stiff_vibrations_per_cm": [2245], "bonded_neighbours_Å": {"O100": "Ti103 1.71, Ta83 2.03", "H101": "Cl105 1.33", "Ti103": "O100 1.71, Cl106 2.21, Cl104 2.21, Cl107 2.23", "Cl105": "H101 1.33"}, "bader_charges_e": {"O100": -1.11, "H101": 0.41, "Ti103": 2.1, "Cl105": -0.43}, "gap_eV": {"r²SCAN+rVV10": 3.52, "HSE06-D3(BJ)": 4.71}, "dipole_e_Å": -0.28}, {"state": "the surface after the step", "is": "a minimum", "lengths_Å": {"Ti103–O100": 1.71}, "bonded_neighbours_Å": {"O100": "Ti103 1.71, Ta83 2.05", "Ti103": "O100 1.71, Cl106 2.21, Cl104 2.22, Cl107 2.22"}, "bader_charges_e": {"O100": -1.1, "Ti103": 2.1}, "gap_eV": {"r²SCAN+rVV10": 3.47, "HSE06-D3(BJ)": 4.68}, "band_edges_from_the_vacuum_eV": {"r²SCAN+rVV10": {"highest_filled": -7.41, "lowest_empty": -3.94}, "HSE06-D3(BJ)": {"highest_filled": -8.18, "lowest_empty": -3.49}}, "dipole_e_Å": -0.19}, {"state": "the leaving gas", "is": "a molecule of HCl", "lengths_Å": {"H101–Cl105": 1.28}, "stiff_vibrations_per_cm": [2972], "bonded_neighbours_Å": {"H101": "Cl105 1.28", "Cl105": "H101 1.28"}, "bader_charges_e": {"H101": 0.29, "Cl105": -0.29}, "homo_lumo_gap_eV": {"r²SCAN+rVV10": 7.77, "HSE06-D3(BJ)": 8.29}}]}, "structures": {"about": "Positions in Å of the reacting groups and the atoms that hold them, with the vacuum along +z. The slab is periodic in its plane, so two bonded atoms may be printed a cell apart. The minima and saddles are r²SCAN+rVV10's.", "the path's start": "Ta83 4.08 8.52 15.01; O100 3.51 7.48 16.81; H101 3.11 6.58 16.50; Ti103 4.35 7.36 18.50; Cl104 3.70 9.51 19.00; Cl105 5.18 5.26 17.98; Cl106 3.11 6.52 20.11; Cl107 6.55 8.09 18.57", "the saddle": "Ta83 4.07 8.56 14.99; O100 3.54 7.84 16.96; H101 3.95 6.84 17.14; Ti103 3.52 8.37 18.70; Cl104 2.71 10.38 18.57; Cl105 4.58 5.52 17.98; Cl106 2.15 7.27 19.99; Cl107 5.57 8.67 19.50", "the path's end": "Ta83 4.05 8.55 15.02; O100 3.43 8.03 16.89; H101 6.35 7.23 16.84; Ti103 2.41 8.31 18.23; Cl104 0.55 9.28 17.53; Cl105 6.90 7.46 18.03; Cl106 1.97 6.34 19.12; Cl107 3.54 9.63 19.62"}, "notes_on_the_results": {"doubts": ["Off the path, the search met a minimum at -1.94 eV in r²SCAN+rVV10, in which bonds have already changed (O97–H101 formed, and O100–H101 parted). So there may be an easier way, and no value counts from it.", "Another proposed path, which might be lower, came to nothing in DFT. The path has a hump, at which no saddle was found."]}, "run_times": ["search for the step's paths with the learned potential PET-MAD and D3(BJ) (107 atoms): 6,131 s on 16 vCPUs (AMD EPYC).", "first guesses at the step's saddles with the learned potential PET-MAD and D3(BJ) (107 atoms): 410 s on 16 vCPUs (AMD EPYC).", "searches for saddles and their ends with a learned potential, and not DFT, 3 runs (107 atoms): 14 to 344 s each on one shared H100.", "turning groups about their bonds, with no energies: 3 s on 4 vCPUs (Intel Xeon).", "relaxations with a learned potential, and not DFT, 2 runs (105 to 107 atoms): 40 to 60 s each on one shared H100.", "checks of the proposed structures with the learned potential PET-MAD and D3(BJ), 2 runs (107 atoms): 37 to 577 s each on 8 vCPUs (AMD EPYC, Intel Xeon).", "r²SCAN+rVV10 relaxation in our DFT code, with the learned potential PET-MAD choosing the steps, 10 runs (102 to 107 atoms): 64 to 209 s each on 16 vCPUs (Intel Xeon).", "r²SCAN+rVV10 single point in our DFT code, with a search for lower electronic states, 13 runs (102 to 107 atoms): 101 to 419 s each on 16 vCPUs (AMD EPYC, Intel Xeon, Intel Xeon 6975P-C).", "r²SCAN+rVV10 relaxation of a molecule in our DFT code, with the learned potential PET-MAD choosing the steps, 2 runs (2 to 5 atoms): 19 to 39 s each on 8 vCPUs (AMD EPYC, Intel Xeon).", "r²SCAN+rVV10 single point of a molecule in our DFT code, with a search for lower electronic states, 2 runs (2 to 5 atoms): 27 to 43 s each on 8 vCPUs (AMD EPYC, Intel Xeon).", "r²SCAN+rVV10 search for saddles and their ends in our DFT code, with the learned potential PET-MAD choosing the steps (107 atoms): 14,613 s on 16 vCPUs (Intel Xeon).", "search for the lowest product with the learned potential PET-MAD and D3(BJ) (107 atoms): 336 s on 16 vCPUs (Intel Xeon).", "rev-vdW-DF2 single point in our DFT code, with a search for lower electronic states, 3 runs (102 to 107 atoms): 55 to 95 s each on 16 vCPUs (AMD EPYC, Intel Xeon).", "RPBE single point in our DFT code, with a search for lower electronic states, 3 runs (102 to 107 atoms): 46 to 52 s each on 16 vCPUs (AMD EPYC, Intel Xeon).", "HSE06-D3(BJ) single point in our DFT code, with a search for lower electronic states, 3 runs (102 to 107 atoms): 19 to 30 s each on one H100.", "ωB97M-V single point in our DFT code, with a search for lower electronic states, 3 runs (102 to 107 atoms): 40 to 47 s each on one H100.", "rev-vdW-DF2 single point of a molecule in our DFT code, with a search for lower electronic states, 2 runs (2 to 5 atoms): 13 to 17 s each on 8 vCPUs (AMD EPYC, AMD EPYC 9755).", "RPBE single point of a molecule in our DFT code, with a search for lower electronic states, 2 runs (2 to 5 atoms): 6 to 7 s each on 8 vCPUs (AMD EPYC, AMD EPYC 9755).", "HSE06-D3(BJ) single point of a molecule in our DFT code, with a search for lower electronic states, 2 runs (2 to 5 atoms): 30 s each on 8 vCPUs (AMD EPYC, Intel Xeon).", "ωB97M-V single point of a molecule in our DFT code, with a search for lower electronic states, 2 runs (2 to 5 atoms): 73 to 87 s each on 8 vCPUs (AMD EPYC, Intel Xeon).", "rev-vdW-DF2 single points on 4 structures in our DFT code, with a search for lower electronic states (107 atoms): 219 s on 16 vCPUs (AMD EPYC).", "RPBE single points on 4 structures in our DFT code, with a search for lower electronic states (107 atoms): 376 s on 16 vCPUs (Intel Xeon).", "HSE06-D3(BJ) single points on 4 structures in our DFT code, with a search for lower electronic states (107 atoms): 111 s on one H100.", "ωB97M-V single points on 4 structures in our DFT code, with a search for lower electronic states (107 atoms): 180 s on one H100.", "r²SCAN+rVV10 force constants by finite differences in our DFT code, 6 runs (102 to 107 atoms): 278 to 1,224 s each on 16 vCPUs (AMD EPYC, Intel Xeon).", "r²SCAN+rVV10 force constants by finite differences in our DFT code, 2 runs (2 to 5 atoms): 32 to 121 s each on 8 vCPUs (AMD EPYC, AMD EPYC 9755)."]}